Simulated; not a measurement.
{"fragment": "H2O", "formula": "H2O", "covered_by": "O*, 18 in the cell, or 14.5 a nm²", "face": "tetragonal WSi₂(112)", "about": "Part of a network of reactions for the thermal atomic layer deposition of WSi2 on itself. The slab was cut from the crystal at rev-vdW-DF2's lattice (a = 3.226, c = 7.858 Å), and is 8.4 Å thick, with its lowest 57% of atoms held and Si outermost. In rev-vdW-DF2 it had the lowest surface energy of 19 endings of 9 low-index faces that aren't polar, each in its smallest cell, at chemical potentials midway between those of the film's equilibria with its two neighbouring solids. In rev-vdW-DF2's tests of this slab with Cl, CO and an adatom, a finer k-mesh than the energies' moved an energy of adsorption by up to 0.005 eV (0.3%), a wider cell (where the site was the same) by 0.04 eV (2.4%), and more held layers by 0.09 eV (5.5%), where the percentages are of those energies' mean size. Its outer atoms shift off their symmetric places, in patterns that lie within 0.02 eV a cell of one another. The film is taken to be this form of the crystal, though it may grow in another, or be amorphous.", "method": "Plane-wave PAW DFT in our DFT code. rev-vdW-DF2 made the structures and vibrations, from starts that learned potentials proposed, and r²SCAN+rVV10, optB88-vdW and RPBE are single points on those structures. optB88-vdW is close kin to rev-vdW-DF2, so their agreement shows little. RPBE has no dispersion, so it binds large fragments too weakly, to the slab and to each other. A star marks what is adsorbed. Energies are electronic, with no zero-point energy unless they say so. PET-MAD ran with D3 dispersion. The slab is W24Si60, with its lowest 48 atoms held, in a cell of 1.24 nm² by 25 Å, with a dipole correction. Its k-mesh is 2×2 shifted for structures and 3×3 for energies, which are extrapolated from a Gaussian smearing of 0.2 eV. Each energy had a search for lower electronic states. rev-vdW-DF2's also tested for a magnet, and the other methods have spin only where it found one. In a bond or a structure the slab's atoms are marked (s) and the layer's (l), and z is from the slab's highest atom under the layer alone. Atoms count as bonded within 1.22 times the sum of their covalent radii plus 0.1 Å, and hollows of different stacking aren't told apart. Wavenumbers are with the slab held still, so by the reduced mass the stretch of a bond to one of its atoms is too low, by up to about half where that atom is much the lighter. The layer is held still too, so the stretch of a heavy atom's bond to one of its light atoms can be several times too low. The layer's copies are spectators, and whatever the equation names is added to them. Every structure has that same count, which stay whole on the slab but are arranged anew, and its energy is taken against the layer alone, as its own search arranged it, which needn't be the lowest way. What is added can squeeze the spectators into the rest of a small cell, which can cost more than on a wide face at this coverage. Only a metal atom that is added, bare or in a complex, may bond to spectators, and not if one of its ligands is their like. Any other bond to one counts as another species, and so as another step. Whether such a layer would form, or last at a process's temperature, isn't tested here.", "the_layer_alone_in_rev-vdW-DF2": {"copies_by_their_bonds": {"O to 2 Si": 12, "O to 1 Si and 1 W": 3, "O to 2 Si and 1 W": 3}, "copies_under_a_slab_atom": 3, "it_rebuilds_the_face": "It moves atoms of the slab by up to about 1.5 Å."}, "known_errors": ["Against 9 binding energies of H, O and small molecules on Ru, Rh and Ir, derived from measurements, the mean absolute error was 0.33 eV (29% of the mean size) in rev-vdW-DF2, 0.49 (43%) in r²SCAN+rVV10, 0.33 (29%) in optB88-vdW and 0.29 (25%) in RPBE. In rev-vdW-DF2, all of them were too strong. RPBE's error is mostly that of NH₃ and two alkanes, which it binds too weakly or not at all. In rev-vdW-DF2, 7 differences between them of over 0.2 eV (0.61 on average) were 25% off, and 100% had the right sign. So rev-vdW-DF2 missed our pass mark (0.2 eV and 25%, with differences under 50% off and 85% right in sign). Trends between faces are barely tested. No measured case had a halogen, a precursor or a large ligand, or was on Mo or a compound.", "That check is of clean faces. Among spectators only two values were checked, water's binding among O on Ru and CO's barrier to burning among O on Rh (with 0.44 of a layer, against the measured 0.5), and the mean absolute error was 0.18 eV (20% of the mean size) in rev-vdW-DF2, 0.33 (37%) in r²SCAN+rVV10, 0.18 (21%) in optB88-vdW and 0.27 (30%) in RPBE. These are too few for a pass.", "A lower arrangement may exist. A fragment that is no step's reactant has seldom had such a start.", "Of 161 random states and tops on covered faces, a search twice as long from another seed found one lower by over 0.1 eV for 29 (18%), by 1.12 eV at most, and only a higher one for 25. It found one for 1 of the 2 that had none.", "In 14 random cases with no spin in the narrower cells, VASP's r²SCAN+rVV10 gave the saddles' heights over their two ends within 0.008 eV of this program's on average (1.0% of their mean size), and 0.04 eV at worst."], "search": "The learned potential PET-MAD relaxed 124 starts, and then 64 changes to the lowest. Some were set aside, as it bonded to a spectator (52 starts); one of the slab's atoms left its site (11 starts). Another learned potential relaxed the lowest again. DFT relaxed 4 of the proposed structures.", "reaction": "H2O(g) → H2O*", "its_energy_eV": {"covered": {"rev-vdW-DF2": -1.3, "r²SCAN+rVV10": -1.32, "optB88-vdW": -1.3, "RPBE": -0.57, "range": "0.75 eV, 67% of their mean size (0.02 eV without RPBE)", "signs": "agree"}, "clean": {"rev-vdW-DF2": -0.45, "r²SCAN+rVV10": -0.59, "optB88-vdW": -0.42, "RPBE": -0.13}}, "rise_from_the_clean_face_eV": {"rev-vdW-DF2": -0.85, "r²SCAN+rVV10": -0.74, "optB88-vdW": -0.88, "RPBE": -0.44, "range": "0.44 eV, 60% of their mean size (0.14 eV without RPBE)", "signs": "agree"}, "in_rev-vdW-DF2": {"bonded": "O to 1 Si", "bonded_on_the_clean_face": "O to 1 Si", "bonds_to_the_slab_Å": {"O1–Si(s)": [1.84]}, "own_bonds_Å": {"O1–H2": 1.03, "O1–H3": 0.99}, "bader_charge_e": -0.03, "bader_charges_e": {"O1": -1.28, "H2": 0.63, "H3": 0.62}, "work_function_eV": {"the_layer_alone": 6.02, "with_it": 5.92}, "to_the_nearest_spectators_Å": ["H2–O(l) 1.61", "H3–O(l) 2.09", "O1–O(l) 2.52"], "structure_Å": "O1 0.00 0.00 1.35; H2 -0.19 -1.02 1.33; H3 -0.86 0.45 1.12; Si(s) 1.21 0.47 0.04; O(l) -0.44 -2.54 0.87; O(l) -2.44 0.94 -0.16; O(l) 0.52 1.97 -0.14"}, "notes_on_the_results": {"doubts": ["H2O*, with the layer, moves an atom of the slab by about 1.77 Å, so it doesn't simply lie on the face as that was cut."]}, "run_times": ["a search for a fragment's layers with the learned potential PET-MAD (113 atoms): 4,256 s on 16 vCPUs (AMD EPYC).", "anneals by molecular dynamics, and relaxations with a learned potential, and not DFT (102 atoms): 132 s on one shared H100.", "relaxations with a learned potential, and not DFT, 2 runs (102 to 105 atoms): 3 to 4 s each on one shared H100.", "rev-vdW-DF2 relaxation of a slab in our DFT code, 8 runs (102 to 105 atoms): 80 to 167 s each on 16 vCPUs (AMD EPYC, Intel Xeon).", "rev-vdW-DF2 single point on a slab in our DFT code, with a search for lower electronic states, 3 runs (102 to 105 atoms): 31 to 380 s each on 16 vCPUs (AMD EPYC).", "a search for a fragment's poses with the learned potential PET-MAD (87 atoms): 291 s on 16 vCPUs (AMD EPYC).", "a search for a fragment's poses among spectators with the learned potential PET-MAD (105 atoms): 1,354 s on 16 vCPUs (AMD EPYC).", "r²SCAN+rVV10 single point on a slab in our DFT code, with a search for lower electronic states, 2 runs (102 to 105 atoms): 143 s each on 16 vCPUs (AMD EPYC).", "optB88-vdW single point on a slab in our DFT code, with a search for lower electronic states, 2 runs (102 to 105 atoms): 45 to 57 s each on 16 vCPUs (AMD EPYC).", "RPBE single point on a slab in our DFT code, with a search for lower electronic states, 2 runs (102 to 105 atoms): 41 to 54 s each on 16 vCPUs (AMD EPYC, Intel Xeon).", "rev-vdW-DF2 force constants of an adsorbate by finite differences in our DFT code (105 atoms): 516 s on 16 vCPUs (Intel Xeon)."]}